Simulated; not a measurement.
{"formula": "SrTi4O8", "space_group": "C2/m", "property": "a calculation that gave no result", "of": {"calculation": "magnetocrystalline anisotropy", "settings": {"functional": "r2SCAN", "self-consistent": false}}, "method": {"name": "magnetocrystalline anisotropy, for the crystal as relaxed in r²SCAN+U (U = 1.4 eV on Ti)", "program": "dft"}, "notes": ["The remaining notes are on the crystal's structure and ground state.", "r²SCAN+U can choose the wrong magnetic order, or give one to a crystal that really has none.", "A U can give moments to a compound with one d electron that really has none, as it does the metal SrVO₃, and VO₂, whose ions really pair.", "With a U, an order of the d orbitals can distort a crystal far more than it really does."], "caution": "The crystal's structure or ground state is in some doubt; see the notes after the results.", "structure": {"cell": {"a": 10.42, "b": 5.98, "c": 6.841, "beta": 119.35}, "sites": [["Sr", "2a", 0, 0, 0], ["Ti", "2c", 0, 0, 0.5], ["Ti", "2d", 0, 0.5, 0.5], ["Ti", "4f", 0.25, 0.25, 0.5], ["O", "4i", 0.2201, 0, 0.6626], ["O", "4i", 0.2681, 0, 0.3236], ["O", "8j", 0.0346, 0.2509, 0.3248]], "relaxed_in": "r²SCAN+U (U = 1.4 eV on Ti)", "starting_structure": "a calculated one from the Alexandria database"}, "ground_state": {"method": "r²SCAN+U", "program": "dft", "energy_above_hull_meV_per_atom": 89, "magnetic_order": "antiferromagnetic", "kind_of_order_is_decided_in_this_method": false}, "notes_on_the_results": {"notes": ["The anisotropy is not settled, since second variation couldn't be solved, and self-consistent runs alone aren't made for an order of so low a symmetry. The finest k-mesh has 48 points, with a smearing of 0.05 eV.", "The remaining notes are on the crystal's structure and ground state.", "The crystal's relaxation began in space group R-3m with 13 atoms in the primitive cell, and didn't keep that symmetry.", "The magnetic order is undecided, since the states that were compared may fill their orbitals differently.", "Against the structure on which the magnetic orders were first compared, the lowest one's relaxation strains the crystal by up to 1.6% and shifts atoms by up to 0.10 Å."]}, "run_times": {"this_calculation": ["r²SCAN single point with force-theorem magnetic anisotropy, stopped by an error (26 atoms, 48 k-points, spin-polarised): 94 s on 16 vCPUs (AMD EPYC).", "r²SCAN single point (26 atoms, 48 k-points, spin-polarised): 46 s on 16 vCPUs (AMD EPYC).", "pymatgen, Ewald sums of magnetic dipoles: 2 s on 4 vCPUs (AMD EPYC).", "Together these used 37 vCPU-minutes."]}}